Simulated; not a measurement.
{"formula": "Sr3YAl8", "space_group": "R3m", "property": "Bader charges", "method": {"name": "r²SCAN, with Bader's analysis of the density", "program": "our DFT code", "known_error": "In our tests on over 100 crystals, our DFT code's and VASP's mean charges of an element differed by 0.01 e in the median, and by about 0.3 e at most, in perchlorates, where our DFT code's match a calculation with all the electrons."}, "notes": ["Sites are numbered by element in the order of the structure's list, and are given only where an element's atoms differ by 0.05 e or more.", "A Bader charge is not an oxidation state: in a salt it's usually smaller, and in an alloy it also counts how the atoms share the space.", "Our own script averages the atoms' charges, and gives any maximum of the density on a bond between two like atoms of a non-metal or metalloid to those atoms.", "Electrons between the atoms, as in an electride, count as an atom's unless the density has a maximum there."], "values": {"mean_charges_e": {"Sr": 1.19, "Y": 1.44, "Al": -0.63}, "charges_of_unlike_sites_e": {"Al1": -0.58, "Al2": -0.64, "Al3": -0.63, "Al4": -0.63}, "mean_basin_volumes_Å3": {"Sr": 19.1, "Y": 18.5, "Al": 24.3}}, "structure": {"cell": {"a": 5.768, "c": 28.16}, "sites": [["Sr", "3a", 0, 0, 0], ["Sr", "3a", 0, 0, 0.1245], ["Sr", "3a", 0, 0, 0.499], ["Y", "3a", 0, 0, 0.6243], ["Al", "3a", 0, 0, 0.3118], ["Al", "3a", 0, 0, 0.8117], ["Al", "9b", 0.166, 0.834, 0.8975], ["Al", "9b", 0.1683, 0.8317, 0.393]], "relaxed_in": "r²SCAN", "starting_structure": "a calculated one, made by putting other elements into a structure from the Materials Project or the Crystallography Open Database and relaxing it with the learned potential PET-OMat"}, "ground_state": {"method": "r²SCAN", "program": "our DFT code", "energy_above_hull_meV_per_atom": 37, "magnetic_order": "none"}, "run_times": {"this_property": ["Our DFT code, r²SCAN single point with Bader charges (12 atoms, 392 k-points): 26 s on 4 vCPUs (AMD EPYC)."]}}